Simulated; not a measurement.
{"formula": "Bi12SiO20", "space_group": "I23", "property": "the gap and the moments in HISS, a hybrid with two range separations", "method": {"name": "a middle-range hybrid, starting from the crystal as relaxed in r²SCAN", "program": "dft", "run_in": "HISS", "in_general": "HISS has exact exchange only at middle range (Lucero et al., 2012). Spin–orbit coupling and zero-point motion are left out. Allowing for those, in our tests it usually beat HSE06 in main-group semiconductors above 1.5 eV (tetrahedral ones mostly within 0.3), copper and silver halides, and wide-gap ionic crystals, though there it stays too narrow. Narrower gaps were too wide, and transition-metal oxides' by up to 3 eV. The DFT code gives the levels and the moments, and our own scripts find the band edges among them.", "caveats": ["Spin–orbit coupling, which is left out, may narrow this gap. In our tests on 266 insulators with bismuth, pooled over methods from PBE and r²SCAN to hybrids and G₀W₀, it took 0.45 eV off the gap in the median, and up to 1.7.", "The authors of HISS fitted its three parameters partly to the band gaps of a small set of solids, and this crystal may have been among them."]}, "notes": ["The DFT code calculated the crystal as relaxed in r²SCAN, with no atom moved, in HISS, which has exact exchange only at middle range, on PBE: at most 36%, where two electrons are 0.8 Å apart, and none where they meet or are far apart."], "values": {"band_gap_by_HISS_in_eV": 4.15, "excess_of_the_least_direct_gap_over_the_band_gap_by_HISS_in_eV": 0.32}, "structure": {"cell": {"a": 10.147}, "sites": [["Bi", "24f", 0.0162, 0.1759, 0.3178], ["Si", "2a", 0, 0, 0], ["O", "8c", 0.1972, 0.1972, 0.1972], ["O", "8c", 0.4061, 0.4061, 0.4061], ["O", "24f", 0.0136, 0.3667, 0.7503]], "relaxed_in": "r²SCAN", "starting_structure": "a measured one from the Crystallography Open Database"}, "notes_on_the_results": {"notes": ["Band gap (HISS): 4.15 eV, indirect, from Γ to H. The least direct gap is 4.47 eV, at a point near k = (0.6, 0, 0). Spin–orbit coupling, which is left out, may narrow this gap. In our tests on 266 insulators with bismuth, pooled over methods from PBE and r²SCAN to hybrids and G₀W₀, it took 0.45 eV off the gap in the median, and up to 1.7. r²SCAN's own gap is 2.91 eV, and its least direct gap is 3.22 eV. Here k is in the reciprocal axes of the conventional cell."]}, "run_times": {"this_calculation": ["HISS single point with band energies (33 atoms, 3×3×3 k-mesh, bands at 4 k-points): 3.3 min on 16 vCPUs (AMD EPYC)."]}}